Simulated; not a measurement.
{"formula": "Ti2CoCu", "space_group": "P4/mmm", "property": "orbital make-up of the electronic states", "method": {"name": "r²SCAN, with Löwdin's projections of the states", "program": "our DFT code", "known_error": "In our tests on 61 crystals, our DFT code and VASP agreed within 0.05 eV on a centre and 1 point on a share nine times in ten, but another choice of orbitals often changes a share by 10 to 60% of itself, and typically moves a centre by 0.1 eV, or by 0.3 for an early metal's d and 0.7 for a metal's p."}, "notes": ["Our DFT code projects the states on free atoms' orbitals, made orthogonal by Löwdin's method, and our own script averages over energy, so counts and shares are approximate.", "A shell's centre is the mean energy of the middle 80% of its filled states, over all its element's atoms, and its marks are the means around their 10% and 90% points. Its count includes its share of the bonds, so a formally empty shell has one too.", "Energies are from the Fermi level, and states are counted down to −12 eV, or −17 for Ti 3d. A shell may have gaps between its marks, so its centre is a mean and needn't be a level. Weight in a distant band can pull a mark far out, and the centre too.", "Densities of states are of both spins, and are converged to about 5%, except beside narrow peaks and in dips. Those at the Fermi level are averaged over about 0.1 eV, so beside a steep edge they take in its tail.", "The rest of the states lies in shells that aren't named, such as most elements' outer s, or in no orbital, as between the atoms. Most metals' empty p shells aren't projected on, so their neighbours' counts and shares take in part of that weight.", "The remaining notes are on the crystal's structure and ground state.", "r²SCAN puts the magnetic metals Cr, Fe and Co too low in energy beside many of their compounds, so one that has been made can seem unstable, most of all where that element is among its competing phases.", "r²SCAN can give a metal moments that are too large, or that the real one lacks, and can choose the wrong order."], "structure": {"cell": {"a": 4.293, "c": 3.018}, "sites": [["Ti", "2e", 0, 0.5, 0.5], ["Co", "1a", 0, 0, 0], ["Cu", "1c", 0.5, 0.5, 0]], "relaxed_in": "r²SCAN", "starting_structure": "a calculated one from the Alexandria database"}, "values": {"filled_shells": {"Ti 3d": {"electrons_per_atom": 3.0, "centre_eV": -2.02, "lower_mark_eV": -4.3, "upper_mark_eV": -0.3}, "Co 3d": {"electrons_per_atom": 7.7, "centre_eV": -2.68, "lower_mark_eV": -4.1, "upper_mark_eV": -1.5}, "Cu 3d": {"electrons_per_atom": 9.6, "centre_eV": -3.66, "lower_mark_eV": -4.3, "upper_mark_eV": -2.5}}, "states_at_the_fermi_level_per_eV_per_atom": 0.5, "mean_states_per_eV_per_atom_in_ranges_from_the_fermi_level": {"−1.5 to 0 eV": 0.71, "−0.3 to 0 eV": 0.67, "0 to 0.3 eV": 0.56, "0 to 1.5 eV": 1.21}, "shares_at_the_fermi_level_percent": {"Ti 3d": 62, "Co 3d": 12, "Cu 3d": 5, "the rest": 21}, "states_at_the_fermi_level_per_eV_per_atom_of_its_element": {"Ti 3d": 0.61, "Co 3d": 0.24, "Cu 3d": 0.1}}, "ground_state": {"method": "r²SCAN", "program": "our DFT code", "energy_above_hull_meV_per_atom": 56, "magnetic_order": "ferrimagnetic"}, "notes_on_the_results": {"notes": ["Within 1.5 eV of the Fermi level the density of states, per eV and atom and averaged over about 0.1 eV, is highest (2.00) at +1.45 eV. Within 1.5 eV of the Fermi level it is lowest (0.49) at +0.05 eV."]}, "run_times": {"this_property": ["Our DFT code, r²SCAN single point with density of states (4 atoms, 768 k-points, 4,950-point k-mesh for the density of states, spin-polarised): 2.1 min on 4 vCPUs (Intel Xeon)."]}}